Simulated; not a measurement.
{"material": "P4₂/mnm TaO₂(100) on Pm-3m SmRh(111)", "family": "joints between two conductors", "design": {"substrate": "SmRh", "film": "TaO2", "fit": 1}, "method": "One abrupt interface between two stoichiometric slabs in vacuum, at 0 K, with the film strained to the substrate. Indices are on the axes of each space group's standard setting. Each crystal was relaxed beforehand in r²SCAN+rVV10 in VASP. The learned potential PET-MAD ranked its faces and endings, and with D3 chose the arrangement, and but for magnetic metals and some other magnets set the film's thinning and inner displacements and each slab's far face, which DFT holds as they are. r²SCAN+rVV10 in our DFT code (PAW, 480 eV, dipole correction) relaxed up to 6 Å on each side of the interface, and the same atoms of each slab alone, for up to three pairs of endings. The values are those of the pair with the highest work of separation less the cost of its two cuts, which is the potential's less what the bare slabs gain in DFT.", "check_against_measurements": {"summary": "The works were compared with published values for 30 pairs. The 6 pairs of solid elements, whose values rest on estimated surface energies, were 0.27 J/m² off (root mean square), but the 24 of a metal on a carbide, nitride or boride, mostly measured as liquid drops and then raised by 28% (the median by which the solid metals' calculated surface energies exceed their liquids' measured surface tensions), were 1.3 J/m² too high on average, and their differences hardly beat predicting none (1.15 against 1.26 J/m²). The work functions of 41 faces, nearly all of elements, were 0.31 eV off, and 0.11 eV too low on average. Works between other compounds, and the distance, are unchecked. About a fifth of the library was added after this comparison: most of its magnets, ordered alloys and semimetals, every crystal of over 24 atoms, and those with Pr, Nd or a noble gas.", "properties": {"work of separation": {"bar": "missed, with an error in a change of 1.18 J/m², against a bar of 0.45 and 1.44 for predicting no change", "least_change_taken_as_resolved": "1.45 J/m²"}, "contact potential": {"bar": "missed, with an error in a change of 0.41 eV, against a bar of 0.30 and 0.82 for predicting no change", "least_change_taken_as_resolved": "0.45 eV"}}}, "known_limit": "Where our DFT code holds a lanthanide's 4f shell in the core, it uses pslibrary's PAW files with an added f projector. That projector was set by agreement with VASP, so a repeat in VASP isn't wholly independent.", "warnings": ["The 4f electrons of Sm are held in the core, as for a trivalent atom, by pslibrary's PAW files with an added f projector that was set by agreement with VASP.", "Nothing tests how far the two crystals would react in time, or whether this interface could be grown. Other faces, endings or oxygen contents can give very different values."], "substrate": {"formula": "SmRh", "space_group": "Pm-3m", "lattice_lengths_A": [3.468, 3.468, 3.468], "face": "(111)", "cells_in_the_ending": 1, "outer_planes_before_relaxing": "Rh, Sm at 1.0 Å, Rh at 2.0 Å", "on_the_relaxed_bare_face": "each element's outermost atom lies at a depth of 0.0 Å for Rh and 0.3 Å for Sm", "bare_work_function_eV": 3.8}, "film": {"formula": "TaO2", "space_group": "P4_2/mnm", "lattice_lengths_A": [4.948, 4.948, 2.853], "face": "(100)", "cells_in_the_ending": 1, "outer_planes_before_relaxing": "O, Ta at 1.1 Å, O at 2.1 Å, O at 2.5 Å", "on_the_relaxed_bare_face": "each element's outermost atom lies at a depth of 0.0 Å for O and 1.4 Å for Ta", "note": "The lattice lengths are the unstrained crystal's, and the bare levels the strained film's.", "bare_work_function_eV": 4.64}, "fit": "3 cells of TaO₂(100) on 2 of SmRh(111), with [010] along [10-1], in 41.7 Å² and 69 atoms; the film is strained by −0.8% and −0.9% in the plane and +1.1% along its normal", "values": {"work_of_separation_J_per_m2": 2.17, "shortest_distance_across_A": 2.16, "contact_potential_eV": 0.84}, "standard_errors": {}, "definitions": {"work_of_separation_J_per_m2": "The energy to part the interface into two relaxed slabs, with the film still strained.", "shortest_distance_across_A": "The shortest distance between an atom of the substrate and one of the film.", "contact_potential_eV": "The film's work function less the substrate's, on the bare faces that join."}, "search": ["the learned potential PET-MAD, with D3's dispersion, relaxed 32 placings of 2 pairs of endings, and has a work of separation of 2.00 J/m² for this one", "SmRh ends, before relaxing and in one cell of its face, in Rh, Sm at 1.0 Å, Rh at 2.0 Å", "TaO₂ ends, before relaxing and in one cell of its face, in O, Ta at 1.1 Å, O at 2.1 Å, O at 2.5 Å", "the potential has no spin, and was given Y in place of Sm"], "other_endings": ["in the same DFT with SmRh ending in Sm, Rh at 1.0 Å, Sm at 2.0 Å, which ranks 0.96 J/m² behind: contact potential +2.06 eV and work of separation 1.23 J/m², with a bare work function of 2.58 eV for SmRh and O–Sm nearest across (its joined cell's furthest atom, of O, moved 0.91 Å)"], "bonding": "shortest distance across 2.16 Å (O–Rh, the film's atom first); contacts within 1.17 times their covalent radii and 0.7 Å of both atoms' shortest: O–Rh 4.8 per nm² at 2.16–2.43 Å, O–Sm 7.2 per nm² at 2.32–2.48 Å, Ta–Rh 7.2 per nm² at 2.38–2.75 Å", "structure": {"cell_A": [[4.905, 0.0, 0.0], [0.0, 8.495, 0.0], [0.0, 0.0, 38.4]], "symbols": "Sm Rh Sm Rh Sm Rh Sm Rh Sm Rh Sm Rh Sm Rh Sm Rh Sm Rh Sm Rh Sm Rh Sm Rh O Ta O O Ta O O Ta O O Ta O O Ta O O Ta O O Ta O O Ta O O Ta O O Ta O O Ta O O Ta O O Ta O O Ta O O Ta O", "substrate_atoms": 24, "positions_from_the_learned_potential_A": [[4.9, 0.0, 7.41], [4.9, 2.83, 8.42], [2.45, 1.41, 9.3], [4.9, 8.49, 10.18], [0.0, 2.83, 11.23], [2.45, 1.42, 12.14], [0.01, 8.49, 13.15], [0.08, 2.84, 14.19], [2.52, 1.49, 15.01], [4.88, 0.08, 15.93], [0.48, 2.83, 17.53], [3.1, 1.12, 17.68], [2.45, 4.25, 7.41], [2.45, 7.08, 8.42], [0.0, 5.66, 9.3], [2.45, 4.25, 10.18], [2.45, 7.08, 11.23], [0.0, 5.66, 12.14], [2.45, 4.25, 13.14], [2.42, 7.07, 14.04], [4.87, 5.56, 15.06], [2.56, 4.23, 15.99], [2.31, 7.05, 16.85], [4.53, 5.83, 17.88], [3.12, 1.04, 30.99], [2.69, 8.12, 29.73], [1.41, 1.04, 29.03], [4.0, 8.11, 28.35], [0.28, 1.03, 27.33], [1.45, 8.11, 26.36], [3.86, 1.04, 25.89], [2.75, 8.12, 24.84], [1.63, 1.04, 23.87], [4.08, 8.09, 23.41], [0.29, 0.91, 22.41], [1.43, 8.15, 21.33], [3.9, 1.02, 20.93], [2.72, 8.16, 19.84], [1.42, 1.21, 19.02], [3.12, 3.87, 30.99], [2.69, 2.46, 29.73], [1.41, 3.87, 29.03], [4.0, 2.45, 28.35], [0.28, 3.87, 27.33], [1.45, 2.45, 26.36], [3.86, 3.87, 25.89], [2.75, 2.46, 24.84], [1.62, 3.87, 23.83], [4.16, 2.47, 23.31], [0.32, 4.01, 22.3], [1.35, 2.42, 21.5], [3.89, 3.88, 20.75], [2.71, 2.36, 20.02], [1.81, 3.86, 19.12], [3.12, 6.7, 30.99], [2.69, 5.29, 29.73], [1.41, 6.7, 29.03], [4.0, 5.28, 28.35], [0.28, 6.7, 27.33], [1.45, 5.28, 26.36], [3.86, 6.7, 25.89], [2.75, 5.29, 24.84], [1.62, 6.71, 23.86], [4.08, 5.26, 23.36], [0.32, 6.68, 22.32], [1.49, 5.3, 21.34], [3.86, 6.74, 20.87], [2.9, 5.42, 19.64], [1.5, 6.65, 18.94]], "relaxed_positions_A": [[4.9, 0.0, 7.41], [4.9, 2.83, 8.42], [2.45, 1.41, 9.3], [4.9, 8.49, 10.18], [0.0, 2.83, 11.23], [2.45, 1.42, 12.14], [0.0, 8.51, 13.23], [0.06, 2.83, 14.28], [2.52, 1.49, 15.22], [4.85, 0.04, 16.09], [0.51, 2.86, 17.75], [3.31, 0.93, 18.06], [2.45, 4.25, 7.41], [2.45, 7.08, 8.42], [0.0, 5.66, 9.3], [2.45, 4.25, 10.18], [2.45, 7.08, 11.23], [0.0, 5.66, 12.14], [2.42, 4.24, 13.21], [2.39, 7.09, 14.14], [4.8, 5.57, 15.18], [2.44, 4.26, 16.16], [2.17, 7.07, 17.09], [4.47, 5.76, 18.09], [3.12, 0.94, 31.3], [2.69, 8.02, 30.05], [1.4, 0.94, 29.35], [4.0, 8.02, 28.67], [0.28, 0.94, 27.65], [1.44, 8.02, 26.68], [3.86, 0.94, 26.21], [2.75, 8.02, 25.16], [1.65, 0.95, 24.17], [4.1, 7.97, 23.7], [0.29, 0.82, 22.75], [1.42, 8.07, 21.66], [3.9, 0.94, 21.26], [2.75, 8.09, 20.16], [1.5, 1.12, 19.23], [3.12, 3.78, 31.3], [2.69, 2.36, 30.05], [1.4, 3.77, 29.35], [4.0, 2.35, 28.67], [0.28, 3.77, 27.65], [1.44, 2.35, 26.68], [3.86, 3.77, 26.21], [2.75, 2.36, 25.16], [1.65, 3.76, 24.13], [4.16, 2.37, 23.62], [0.31, 3.9, 22.61], [1.35, 2.31, 21.8], [3.92, 3.77, 21.04], [2.67, 2.26, 20.38], [1.86, 3.77, 19.42], [3.12, 6.61, 31.3], [2.69, 5.19, 30.05], [1.4, 6.61, 29.35], [4.0, 5.19, 28.67], [0.28, 6.6, 27.65], [1.44, 5.18, 26.68], [3.86, 6.61, 26.21], [2.75, 5.19, 25.16], [1.66, 6.62, 24.14], [4.1, 5.17, 23.66], [0.33, 6.57, 22.62], [1.48, 5.18, 21.67], [3.87, 6.64, 21.16], [2.96, 5.34, 19.89], [1.52, 6.58, 19.26]], "largest_force_eV_per_A": 0.024}, "run_times": ["structure search with the learned potential PET-MAD and D3 (69 atoms): 150 s on 16 vCPUs (AMD EPYC).", "r²SCAN+rVV10 relaxation of a slab in our DFT code, 5 runs (24 to 69 atoms): 35 to 320 s each on 16 vCPUs (AMD EPYC, Intel Xeon).", "r²SCAN+rVV10 single point of a slab in our DFT code, 5 runs (24 to 69 atoms): 28 to 289 s each on 16 vCPUs (AMD EPYC)."]}